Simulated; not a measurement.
{"formula": "ZnInGaSe2S2", "space_group": "C2", "property": "second-order optical susceptibility", "method": {"name": "r²SCAN perturbation theory to third order, for the electrons at low frequency with the ions held", "program": "The DFT code, with our own scripts for the figures over directions", "known_error": "In our tests on 17 crystals with gaps over 1.5 eV in r²SCAN, a main entry was typically 15% from the one measured with infrared light and at worst 3 times it, in NaNO₂, and small entries were far rougher."}, "notes": ["The response has local fields but no excitons, and keeps r²SCAN's own gap, which is about 2.0 eV on its k-mesh, though a mesh can miss the band edges.", "d is half of χ⁽²⁾, in Voigt's notation with x along a, y along b and z normal to both. Symmetry, and Kleinman's at low frequency, gives the entries that aren't listed, and all change sign in the inverted crystal.", "A powder's d is Kurtz and Perry's root mean square over orientations, which ignores phase matching. The largest d is a size, without its sign.", "The remaining notes are on the crystal's structure and ground state.", "The gap in r²SCAN is typically 20 to 30% too narrow, by our tests."], "structure": {"cell": {"a": 7.875, "b": 10.731, "c": 5.643, "beta": 134.23}, "sites": [["Zn", "2a", 0, 0, 0], ["In", "2a", 0, 0.5042, 0], ["Ga", "2b", 0, 0.7602, 0.5], ["Se", "4c", 0.2279, 0.1433, 0.4767], ["S", "4c", 0.2326, 0.8715, 0.9844]], "relaxed_in": "r²SCAN", "starting_structure": "a calculated one from the Open Quantum Materials Database"}, "values": {"powder_d_pm_per_V": 21.2, "largest_d_with_pump_and_harmonic_polarised_alike_pm_per_V": 29.6, "light_polarised_for_that_d": "at θ = 87° from z and φ = 36° from x", "d_pm_per_V": {"d16": -24.8, "d23": 24.7, "d14": -3.64, "d22": -3.17}, "refractive_indices_for_light_polarised": {"at θ = 85° from z and φ = 180° from x": 2.436, "along b": 2.455, "at θ = 5° from z and φ = 0° from x": 2.473}, "miller_ratio_pm_per_V": 0.167}, "ground_state": {"method": "r²SCAN", "program": "dft", "energy_above_hull_meV_per_atom": 18, "magnetic_order": "none"}, "notes_on_the_results": {"notes": ["Miller's ratio is the powder's d over the cube of the mean linear susceptibility. The run bounds its own numerical error at 0.01 pm/V in an entry of d."]}, "run_times": {"this_property": ["r²SCAN DFPT Raman tensors and χ⁽²⁾ with their ground state (7 atoms, 4×4×4 k-mesh, 360-point k-mesh for the density and further k-points of its own for the field's response): 9.8 min on 16 vCPUs (Intel Xeon)."]}}